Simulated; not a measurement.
{"formula": "Nb3Mo2Rh", "space_group": "Cmmm", "property": "electric field gradients and quadrupole couplings", "method": {"name": "r²SCAN", "program": "dft", "known_error": "In our tests on 74 crystals, 83 quadrupole couplings of various elements lay typically 10% from the measured ones, and within 25% four times in five, though small ones can be far off."}, "notes": ["The gradients are for atoms at rest. Vzz is the tensor's principal value of largest size. A coupling is the size of eQVzz/h, for the isotope's tabulated quadrupole moment Q (Stone, IAEA, INDC(NDS)-0833, 2021). A site's number counts its element's sites in the structure's order."], "caution": "Some of these results are doubtful; see the notes after them.", "values": {"sites": {"Nb1": {"Vzz_1e21_V_per_m2": -0.76, "asymmetry": 0.79, "Vzz_axis": "along a", "isotope": "93Nb", "quadrupole_coupling_size_MHz": 5.88, "highest_NQR_line_MHz": 0.928}, "Nb2": {"Vzz_1e21_V_per_m2": -0.99, "asymmetry": 0.3, "Vzz_axis": "along its bonds to Mo and Rh", "isotope": "93Nb", "quadrupole_coupling_size_MHz": 7.7, "highest_NQR_line_MHz": 1.27}, "Mo1": {"Vzz_1e21_V_per_m2": 1.93, "asymmetry": 0.11, "isotope": "95Mo", "quadrupole_coupling_size_MHz": 1.03, "highest_NQR_line_MHz": 0.307}, "Mo2": {"Vzz_1e21_V_per_m2": -9.95, "asymmetry": 0.06, "isotope": "95Mo", "quadrupole_coupling_size_MHz": 5.29, "highest_NQR_line_MHz": 1.59}, "Mo3": {"Vzz_1e21_V_per_m2": 8.93, "asymmetry": 0.11, "isotope": "95Mo", "quadrupole_coupling_size_MHz": 4.75, "highest_NQR_line_MHz": 1.42}, "Rh": {"Vzz_1e21_V_per_m2": -2.63, "asymmetry": 0.1}}}, "structure": {"cell": {"a": 4.535, "b": 13.615, "c": 6.386}, "sites": [["Nb", "4k", 0, 0, 0.2472], ["Nb", "8n", 0, 0.3349, 0.2445], ["Mo", "2b", 0.5, 0, 0], ["Mo", "2c", 0.5, 0, 0.5], ["Mo", "4i", 0, 0.1674, 0], ["Rh", "4j", 0, 0.1676, 0.5]], "relaxed_in": "r²SCAN", "starting_structure": "a guess, made by putting other elements into another crystal's structure, and relaxing or resizing it with learned potentials"}, "ground_state": {"method": "r²SCAN", "program": "dft", "energy_above_hull_meV_per_atom": 12, "magnetic_order": "none"}, "notes_on_the_results": {"notes": ["At Nb1, a coarser mesh of k-points changes the gradient by 24%.", "At Nb2, a coarser mesh of k-points changes the gradient by 13%.", "By Löwdin's projections, Nb1's d orbitals hold 4.20 electrons, and dxy + dx²−y² − (dxz + dyz)/2 − dz² is −0.09, with z along the axis of Vzz; Nb2's d orbitals hold 4.18 electrons, and dxy + dx²−y² − (dxz + dyz)/2 − dz² is 0.00, with z along the axis of Vzz. These counts move charge from anions to cations, so they compare only between sites with like neighbours, and to about 0.03 electron. A positive imbalance makes Vzz more positive, but uneven p orbitals, which aren't counted, often outweigh it.", "At Mo1, Mo2, Mo3 and Rh, a coarser mesh of k-points may change the gradient by up to a quarter, or by 0.04 × 10²¹ V/m² where it is small."]}, "run_times": {"this_property": ["r²SCAN single point with electric field gradients (12 atoms, 960 k-points): 17 s on 16 vCPUs (AMD EPYC).", "r²SCAN single point with electric field gradients (12 atoms, 432 k-points): 41 s on 4 vCPUs (AMD EPYC).", "r²SCAN single point (12 atoms, 432 k-points): 45 s on 4 vCPUs (AMD EPYC).", "Together these used 10 vCPU-minutes."]}}